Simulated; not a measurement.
{"formula": "CrNiAl12", "space_group": "Amm2", "property": "altermagnetism and spin splitting", "method": {"name": "r²SCAN", "program": "dft", "known_error": "Its classing of a given order agreed with a second analysis for all 137 antiferromagnets in our tests, so it is as sure as the calculated order and structure."}, "notes": ["In the calculated order, spins are opposed in all of the Cr–Cr pairs at 4.96 Å and in none at 6.53 Å. The real crystal's pattern can be another.", "The remaining notes are on the crystal's structure and ground state.", "r²SCAN puts the magnetic metals Cr, Fe and Co too low in energy beside many of their compounds, so one that has been made can seem unstable, most of all where that element is among its competing phases.", "r²SCAN can give a metal moments that are too large, or that the real one lacks, and can choose the wrong order."], "structure": {"cell": {"a": 8.699, "b": 7.457, "c": 6.53}, "sites": [["Cr", "2a", 0, 0, 0], ["Ni", "2b", 0.5, 0, 0.0673], ["Al", "4c", 0.1513, 0, 0.6802], ["Al", "4c", 0.3467, 0, 0.3856], ["Al", "4d", 0, 0.181, 0.3284], ["Al", "4e", 0.5, 0.1827, 0.7389], ["Al", "8f", 0.2526, 0.1781, 0.0285]], "relaxed_in": "r²SCAN", "starting_structure": "a calculated one, made by putting other elements into a structure from the Materials Project or the Crystallography Open Database and relaxing it with the learned potential PET-OMat"}, "values": {"is_altermagnet": false, "largest_spin_moment_within_a_sphere_μB": 0.9}, "ground_state": {"method": "r²SCAN", "program": "dft", "energy_above_hull_meV_per_atom": 56, "magnetic_order": "antiferromagnetic"}, "notes_on_the_results": {"notes": ["It isn't an altermagnet, since a translation takes one spin's atoms to the other's, which makes the two spins' bands the same at every k-point. None of the orders that were searched is one."]}}